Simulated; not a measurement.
{"formula": "Y8AsP3S4", "space_group": "R-3m", "property": "plasma frequency and Fermi velocity", "method": {"name": "r²SCAN", "program": "The DFT code and BoltzTraP2 26.3.1", "known_error": "In our tests on 28 metals, its plasma frequencies missed the measured ones by 13% in the median and were mostly too high, most of all in the magnets Fe and FeSn, at 1.7 and 2.6 times the measured."}, "notes": ["BoltzTraP2 interpolated the bands from 9224 irreducible k-points. The sums over the Fermi surface are at 300 K, without spin–orbit coupling. The plasma frequency is Drude's, unscreened. All electrons are taken to have one mean free path λ, which isn't calculated. Correlations that make electrons heavier are left out."], "structure": {"cell": {"a": 7.964, "c": 19.494}, "sites": [["Y", "6c", 0, 0, 0.2532], ["Y", "18h", 0.1642, 0.8358, 0.5854], ["As", "3a", 0, 0, 0], ["P", "9e", 0.5, 0, 0], ["S", "3b", 0, 0, 0.5], ["S", "9d", 0.5, 0, 0.5]], "relaxed_in": "r²SCAN", "starting_structure": "a calculated one from the Alexandria database"}, "values": {"plasma_frequency_eV": 4.73, "rms_fermi_velocity_1e5_m_per_s": 7.83, "resistivity_times_mean_free_path_1e-16_ohm_m2": 18.0, "lowest_plasma_frequency_eV": 4.54, "highest_plasma_frequency_eV": 4.82, "resistivity_times_mean_free_path_along_best_axis_1e-16_ohm_m2": 17.5, "resistivity_times_mean_free_path_along_worst_axis_1e-16_ohm_m2": 19.0}, "ground_state": {"method": "r²SCAN", "program": "dft", "energy_above_hull_meV_per_atom": 4, "magnetic_order": "none"}, "notes_on_the_results": {"notes": ["The plasma frequency is 4.82 eV in the ab plane and 4.54 along c, with a root mean square of 4.73. On their own k-mesh, these sums have 0.31 states per eV and atom at the Fermi level.", "The resistivity times λ is 17.5 × 10⁻¹⁶ Ω m² in the ab plane and 19.0 along c, with a harmonic mean of 18.0."]}, "run_times": {"this_property": ["r²SCAN single point with band energies, 21 runs (16 atoms, 5×5×5 k-mesh): from 9 s (bands at 32 k-points) to 74 s (bands at 1,318 k-points) on 16 vCPUs (AMD EPYC), summing to 14 min.", "BoltzTraP2, band interpolation and Boltzmann transport, 5 runs (16 atoms, 6 bands): from 6 s (77 irreducible k-points) to 12 s (1,156 irreducible k-points) on 4 vCPUs (AMD EPYC), summing to 41 s.", "BoltzTraP2, band interpolation and Boltzmann transport, 2 runs (16 atoms, 6 bands): 63 s (3,281 irreducible k-points) and 6.5 min (9,224 irreducible k-points) on 32 vCPUs.", "Together these used 7.8 vCPU-hours."]}}